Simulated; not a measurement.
{"formula": "Zr3B4", "space_group": "Immm", "property": "a calculation that gave no result", "of": {"calculation": "magnetocrystalline anisotropy", "settings": {"functional": "r2SCAN", "self-consistent": false}}, "method": {"name": "magnetocrystalline anisotropy, for the crystal as relaxed in r²SCAN", "program": "dft"}, "caution": "The crystal's structure or ground state is in some doubt; see the notes after the results.", "structure": {"cell": {"a": 3.211, "b": 3.551, "c": 14.894}, "sites": [["Zr", "2a", 0, 0, 0], ["Zr", "4j", 0.5, 0, 0.1826], ["B", "4i", 0, 0, 0.4377], ["B", "4j", 0.5, 0, 0.3747]], "relaxed_in": "r²SCAN", "starting_structure": "a calculated one from the Alexandria database"}, "ground_state": {"method": "r²SCAN", "program": "dft", "energy_above_hull_meV_per_atom": 38, "magnetic_order": "ferromagnetic", "kind_of_order_is_decided_in_this_method": false}, "notes_on_the_results": {"notes": ["The anisotropy is not settled, since the spins' response to spin–orbit coupling could not be solved.", "The remaining notes are on the crystal's structure and ground state.", "The magnetic order is undecided, since the lowest states are too close to rank with confidence. DFT often gives a metal weak moments that the real one lacks, so this one's may not be real."]}, "run_times": {"this_calculation": ["r²SCAN single point with force-theorem magnetic anisotropy, stopped by an error (7 atoms, 512 k-points, spin-polarised): 12 s on 16 vCPUs (AMD EPYC)."]}}